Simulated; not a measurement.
{"title": "Ca in place of Ga, by its depth in GaN(11-20)", "sort": "surface segregation", "process": "epitaxy on GaN from the vapour, or its doping, pretreatment or contamination", "equation": "Ca (deep) + Ga (shallow) → Ca (shallow) + Ga (deep)", "surface": "GaN(11-20): the unreconstructed a-plane. It is clean.", "series": [{"series": "surface segregation, as the dopant changes (its sublattice: cation sites; crystal: GaN; face: (11-20); cover: none)", "what_changes": "the dopant", "here": "Ca"}, {"series": "surface segregation, as the face changes (dopant: Ca; its sublattice: cation sites; crystal: GaN; cover: none)", "what_changes": "the face", "here": "(11-20)"}, {"series": "surface segregation, as the crystal changes (dopant: Ca; its sublattice: cation sites; face: (11-20); cover: none)", "what_changes": "the crystal", "here": "GaN"}], "method": {"slab": "The slab has 8 atomic layers, and was built at the bulk's r²SCAN+rVV10 lattice constants. Its lowest layer is held, as is the underside's ending of H. The top's reconstruction and cover were chosen, and weren't tested against others. The dopant was relaxed from the lattice's sites. No other form, such as an interstitial, was searched for. For this record DFT relaxed all but the 32 held atoms of the slab's 144 (CaGa₆₃N₆₄H₁₆), in a periodic cell of 11.01 by 10.35 Å at 90° (1.14 nm²) that is 25 Å high.", "dft": "Plane-wave PAW DFT in our DFT code, with a cutoff of 510 eV (around which the plane waves fade out), a 2×2 mesh of k-points shifted from Γ by 0.5 and 0.5 of a step, Gaussian smearing of 0.02 eV and a dipole correction. Structures were converged on r²SCAN+rVV10's own forces, to 0.03 eV/Å unless a doubt says otherwise, by our optimiser, in which a learned potential only chooses the next point. Each energy is then a single point with a search for lower electronic states, magnetic ones included. The values in HSE06-D3(BJ), rev-vdW-DF2 and RPBE are such single points on r²SCAN+rVV10's structures, and not those methods' own minima or saddles. RPBE has no dispersion term, so can put a state that dispersion binds, as it does a large adsorbed molecule, far too high.", "search": "Each slab was relaxed by DFT from the built lattice, with no search for rebuilt forms, so a lower form may exist."}, "known_errors": ["This sort of step missed our check against measurements. Against 6 measured segregation enthalpies on Si(001) and Ge(001), r²SCAN+rVV10 was off by 0.29 eV on average (53% of their mean size), and too low in 4. On the same structures the error was 0.30 eV (53%) in HSE06-D3(BJ), 0.26 eV (47%) in rev-vdW-DF2, 0.28 eV (51%) in RPBE. Of 9 differences over 0.3 eV between those cases, r²SCAN+rVV10 had the right sign in 8, and was off by 0.39 eV (72%) on average. The references are all one laboratory's, from growth that may not have reached equilibrium, and no compound was checked.", "On our structures, mostly of non-metals, VASP's single points repeated 133 of r²SCAN+rVV10's barriers to 0.008 eV on average (1% of their mean size), and 159 reaction energies to 0.012 eV (1%). A finer k-mesh moved such values by under 0.01 eV on average (under 1%), and by 0.17 eV at most.", "Segregation energies can depend more on the k-mesh than that average, where the dopant gives a carrier. A dopant can also give its carrier to the surface's own states, and its energy then needn't have levelled off by the deep reference's layer.", "Energies are electronic ones, extrapolated to no smearing, with no zero-point, thermal or entropy terms and no spin–orbit coupling. They hold for this slab and coverage, and the slab's size wasn't varied for this case."], "doubts": ["Some of these results are doubtful; see the notes after them."], "values": [{"quantity": "segregation energy to the top atomic layer", "definition": "The neutral slab's energy with the Ca atom there, less that with it in the fifth atomic layer, so it's negative where the shallower site is favoured. There is one Ca atom to 114 Å² of the face, so neither state is the dilute bulk's.", "eV": {"r²SCAN+rVV10": -2.63, "HSE06-D3(BJ)": -2.69, "rev-vdW-DF2": -2.31, "RPBE": -2.35}, "agreement": "The slab's 3 methods with dispersion agree on the sign, and span 0.38 eV, or 14% of r²SCAN+rVV10's value. RPBE, without dispersion, has the same sign as r²SCAN+rVV10."}, {"quantity": "segregation energy to the second atomic layer", "definition": "As for the value before, at this site.", "eV": {"r²SCAN+rVV10": -0.55, "HSE06-D3(BJ)": -0.65, "rev-vdW-DF2": -0.4, "RPBE": -0.42}, "agreement": "The slab's 3 methods with dispersion agree on the sign, and span 0.25 eV, or 45% of r²SCAN+rVV10's value. RPBE, without dispersion, has the same sign as r²SCAN+rVV10."}, {"quantity": "segregation energy to the third atomic layer", "definition": "As for the value before, at this site.", "eV": {"r²SCAN+rVV10": -0.29, "HSE06-D3(BJ)": -0.27, "rev-vdW-DF2": -0.25, "RPBE": -0.24}, "agreement": "The slab's 3 methods with dispersion agree on the sign, and span 0.04 eV, or 14% of r²SCAN+rVV10's value. RPBE, without dispersion, has the same sign as r²SCAN+rVV10."}, {"quantity": "segregation energy to the fourth atomic layer", "definition": "As for the value before, at this site.", "eV": {"r²SCAN+rVV10": -0.13, "HSE06-D3(BJ)": -0.28, "rev-vdW-DF2": 0.0, "RPBE": 0.02}, "agreement": "The slab's 3 methods with dispersion span 0.28 eV, or 215% of r²SCAN+rVV10's value."}], "states": {"about": "All of these are r²SCAN+rVV10's, unless a key names another method. An atom's number is its place in the cell, and a bonded neighbour is any atom within about 1.3 times the sum of the covalent radii, which at a saddle can be a mere contact. Atoms' moments are Hirshfeld's. A slab's gap and edges are those of the whole thin slab at its k-points, surface states and underside included, so they aren't the material's own. Those points omit Γ, so they can overstate even the slab's gap, and serve only to compare states. The dipole is the whole cell's, and is positive where its positive end is on top.", "each": [{"state": "Ca in the top atomic layer", "formula": "CaGa₆₃N₆₄H₁₆", "forms_relaxed_by_dft": 1, "bonded_neighbours_Å": {"Ca10": "N7 2.25, N24 2.32, N12 2.39, N4 2.82"}, "bader_charges_e": {"Ca10": 1.55}, "moments_muB": {"cell": 1.0, "N12": 0.76}, "gap_eV": {"r²SCAN+rVV10": 0.84, "HSE06-D3(BJ)": 1.74}, "band_edges_from_the_vacuum_eV": {"r²SCAN+rVV10": {"highest_filled": -5.05, "lowest_empty": -4.21}, "HSE06-D3(BJ)": {"highest_filled": -5.41, "lowest_empty": -3.67}}, "dipole_e_Å": 0.51, "positions_Å": "N4 6.43 2.06 18.43; N7 4.53 4.56 18.52; Ca10 6.71 4.82 18.99; N12 6.43 7.12 18.43; N24 7.37 4.55 16.78"}, {"state": "Ca in the second atomic layer", "formula": "CaGa₆₃N₆₄H₁₆", "forms_relaxed_by_dft": 1, "bonded_neighbours_Å": {"Ca22": "N20 2.21, N24 2.24, N36 2.30, N4 2.40"}, "bader_charges_e": {"Ca22": 1.46}, "moments_muB": {"cell": 1.0, "N4": 0.61, "N15": 0.15}, "gap_eV": {"r²SCAN+rVV10": 0.61, "HSE06-D3(BJ)": 1.39}, "band_edges_from_the_vacuum_eV": {"r²SCAN+rVV10": {"highest_filled": -6.08, "lowest_empty": -5.47}, "HSE06-D3(BJ)": {"highest_filled": -6.45, "lowest_empty": -5.06}}, "dipole_e_Å": 0.13, "positions_Å": "N4 5.98 1.67 19.03; N20 9.40 1.91 16.88; Ca22 7.30 2.51 17.21; N24 7.35 4.72 16.87; N36 6.38 1.95 15.19"}, {"state": "Ca in the third atomic layer", "formula": "CaGa₆₃N₆₄H₁₆", "forms_relaxed_by_dft": 1, "bonded_neighbours_Å": {"Ca42": "N56 2.21, N44 2.26, N39 2.26, N24 2.28, N36 2.98"}, "bader_charges_e": {"Ca42": 1.45}, "moments_muB": {"cell": 1.0, "N39": 0.36, "N8": 0.14}, "gap_eV": {"r²SCAN+rVV10": 0.13, "HSE06-D3(BJ)": 0.73}, "band_edges_from_the_vacuum_eV": {"r²SCAN+rVV10": {"highest_filled": -5.99, "lowest_empty": -5.85}, "HSE06-D3(BJ)": {"highest_filled": -6.46, "lowest_empty": -5.73}}, "dipole_e_Å": 0.14, "positions_Å": "N24 7.50 4.47 17.25; N36 6.44 2.06 15.29; N39 4.23 4.45 15.27; Ca42 6.42 5.05 15.33; N44 6.44 7.31 15.27; N56 7.45 4.49 13.45"}, {"state": "Ca in the fourth atomic layer", "formula": "CaGa₆₃N₆₄H₁₆", "forms_relaxed_by_dft": 1, "bonded_neighbours_Å": {"Ca54": "N68 2.20, N52 2.21, N56 2.25, N36 2.27, N64 3.04"}, "bader_charges_e": {"Ca54": 1.45}, "moments_muB": {"cell": 1.0, "N36": 0.45, "N4": 0.35}, "gap_eV": {"r²SCAN+rVV10": 0.34, "HSE06-D3(BJ)": 1.12}, "band_edges_from_the_vacuum_eV": {"r²SCAN+rVV10": {"highest_filled": -5.76, "lowest_empty": -5.43}, "HSE06-D3(BJ)": {"highest_filled": -6.12, "lowest_empty": -5.0}}, "dipole_e_Å": 0.33, "positions_Å": "N36 6.24 1.85 15.68; N52 9.41 1.90 13.66; Ca54 7.28 2.49 13.77; N56 7.33 4.74 13.67; N64 7.32 -0.54 13.68; N68 6.31 1.91 11.88"}, {"state": "Ca in the fifth atomic layer", "formula": "CaGa₆₃N₆₄H₁₆", "forms_relaxed_by_dft": 1, "bonded_neighbours_Å": {"Ca74": "N56 2.22, N88 2.22, N71 2.24, N76 2.25"}, "bader_charges_e": {"Ca74": 1.45}, "moments_muB": {"cell": 1.0, "N71": 0.35}, "gap_eV": {"r²SCAN+rVV10": 0.09, "HSE06-D3(BJ)": 0.66}, "band_edges_from_the_vacuum_eV": {"HSE06-D3(BJ)": {"highest_filled": -6.58, "lowest_empty": -5.93}}, "dipole_e_Å": 0.04, "positions_Å": "N56 7.46 4.48 13.91; N71 4.21 4.45 12.09; Ca74 6.36 5.09 12.09; N76 6.42 7.34 12.09; N88 7.45 4.48 10.26"}]}, "notes_on_the_results": {"doubts": ["The slab is bonded otherwise in the state “Ca in the top atomic layer” than in “Ca in the fifth atomic layer” (N4–Ca10 formed), so the energy between them includes that rebuilding."]}, "run_times": ["r²SCAN+rVV10 relaxation in our DFT code, with the learned potential PET-MAD choosing the steps, 5 runs (144 atoms): 639 to 1,021 s each on 16 vCPUs (AMD EPYC, Intel Xeon).", "r²SCAN+rVV10 single point in our DFT code, with a search for lower electronic states, 5 runs (144 atoms): 212 to 430 s each on 16 vCPUs (AMD EPYC, AMD EPYC 9755, Intel Xeon).", "rev-vdW-DF2 single point in our DFT code, with a search for lower electronic states, 5 runs (144 atoms): 211 to 605 s each on 16 vCPUs (AMD EPYC, Intel Xeon).", "RPBE single point in our DFT code, with a search for lower electronic states, 5 runs (144 atoms): 213 to 605 s each on 16 vCPUs (AMD EPYC, Intel Xeon, Intel Xeon Platinum 8259CL).", "HSE06-D3(BJ) single point in our DFT code, with a search for lower electronic states, 5 runs (144 atoms): 26 to 32 s each on one H100."]}